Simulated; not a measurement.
{"what": "Modifying a surface, as before an etch: NH₂ replaced by Cl, on GaN(10-10), with one NH₂ on each top Ga and one H on each top N", "coverage": "6 exchanges in the cell, which is 6.1 per nm², or 1 for each (1×1) cell of the unreconstructed face", "series": "The coverage changes, through 1, 2, 4 and 6 in the cell.", "method": "Plane-wave PAW DFT in our DFT code, with a smooth cutoff centred on 570 eV, a Γ-centred 2×2 mesh, a dipole correction, and Gaussian smearing of 0.02 eV, extrapolated to zero. Slabs and gases were relaxed in r²SCAN+rVV10. RPBE, rev-vdW-DF2 and HSE06 are single points on the r²SCAN+rVV10 structures and lattice, and of those only rev-vdW-DF2 has dispersion. The cell keeps the untreated lattice, so a modified layer can be strained. Energies have no zero-point, thermal or spin–orbit terms, and none is a barrier. Each slab's energy had a search for lower electronic states, spin-polarised ones included (a lighter one in HSE06). Each gas is the lowest of a few shapes, in each functional's own lowest spin, which needn't be the measured ground state.", "starting_surface": "Ga₄₈H₃₆N₆₀, over 98.6 Å². The slab was cut from the bulk crystal, with 4 bilayers and the same ending on its back. That and the lowest 2 bilayers are held. The best arrangements from annealing with the learned potential PET-MAD-S were at most 0.01 eV lower in DFT.", "search": "Basin hopping with short anneals, on the learned potentials PET-MAD-XS and PET-MAD-S (1.6), which have no spin, tried 16,877 structures, with the added atoms on the surface, in its bonds and beneath it. The lowest structures on like materials, from other starting surfaces and with other added elements were also tried here, first on a learned potential. The surface's own atoms could move, but none was added or lost beyond the exchange, which fixes only the net composition. A structure didn't count if a molecule had come off (but for a hydride that hydrogen bonds hold), if two like added atoms had bonded, if one lay among the held atoms, or if it stood over 6 Å above the starting top. DFT calculated 4 of them and relaxed 2, with PET-MAD-S choosing the optimiser's steps. The lowest in this cell needn't be the real surface's form, nor one that it can reach.", "known_errors": "This surface's values haven't been checked against measurements. On elemental metals, r²SCAN+rVV10 overbound 14 measured adatoms by a mean 12% of their bonds (0.41 eV), and RPBE erred by 5%. Against nine measured enthalpies of reactions among main-group gases, the bare electronic energies were off by a mean 2% (0.16 eV) in r²SCAN+rVV10, 8% in RPBE, 5% in rev-vdW-DF2 and 2% in HSE06. Against four of tungsten's fluorides, which also lack spin–orbit coupling, r²SCAN+rVV10 overbound by a mean 7% (0.9 eV). Removal energies haven't been checked against measurements, and aren't etch rates. They can jump by several eV between coverages, with how well the hole heals. Of about 1,600 whose remaining atoms another calculation also reached, a fifth were over 10% lower with the rest in its lowest known form. RPBE's removal energies can be far below the others'. In one test each on Si, TiN and HfO₂, relaxing the slabs in RPBE at its own volume raised them by 1, 5 and 19% (up to 0.65 eV), which closed under a fifth of that difference. A second search, twice as hard and from another seed, ended over 0.05 eV a cell above or below the first in 3 of 78 plain overlayers, and in 33 of 76 rebuilt layers. Those 33 differed by a median 3% of the mean reaction energy (0.04 eV), and four by over 10%. On the same structures and one k-point, VASP differed from our DFT code by a mean 0.7% in both 173 reaction energies (0.01 eV) and 100 removal energies (0.03 eV).", "lowest_structure_in_r²SCAN+rVV10": "The added atoms lie on the surface, and break none of its back bonds.", "reaction_energies_eV (negative is downhill)": [{"reaction": "NH₂(surface) + HCl(g) → Cl(surface) + NH₃(g)", "mean_from_the_starting_surface": {"r²SCAN+rVV10": -0.9, "RPBE": -0.84, "rev-vdW-DF2": -0.85, "HSE06": -0.89}, "methods_on_its_sign": "they agree", "mean_from_4_to_6_in_the_cell": {"r²SCAN+rVV10": -0.61, "RPBE": -0.53, "rev-vdW-DF2": -0.54, "HSE06": -0.61}}, {"reaction": "NH₂(surface) + 1/2 Cl₂(g) → Cl(surface) + 1/2 N₂(g) + H₂(g)", "mean_from_the_starting_surface": {"r²SCAN+rVV10": -0.87, "RPBE": -0.94, "rev-vdW-DF2": -0.87, "HSE06": -0.76}, "methods_on_its_sign": "they agree"}], "taking_off_an_atom": {"about": "The energy to take one atom of the surface into the gas, alone or with ligands from within 5 Å. PET-MAD-S ranked up to 12 unlike atoms that have enough within that reach, mostly with only their own and the nearest others, and DFT relaxed what the easiest of those left behind. That had no further search, so each value is an upper bound on its reaction's energy in this cell. A lone atom was taken from a modified site. Bonds and moves are net changes, since a like atom can drop into the hole. Only these products were tried.", "from_this_surface": [{"leaves_as": "GaCl₃(g)", "its_unpaired_electrons_in_r²SCAN+rVV10": 0, "energy_eV": {"r²SCAN+rVV10": 6.16, "RPBE": 3.79, "rev-vdW-DF2": 5.61, "HSE06": 5.21}, "methods_on_the_sign": "they agree", "bonds_cut": {"Ga–Cl": 2, "Ga–N": 3}, "its_ligands": "It had 1 of its 3 ligands, and took 2 from other atoms.", "atoms_tried": 2, "largest_move_of_the_rest_Å": 0.55}]}, "the_modified_layer": {"about": "All in r²SCAN+rVV10, as means over each group. For the surface's own atoms, two numbers are the values before and after the modification. Bonds are judged by distance. A back bond joins two of the starting surface's atoms, other than H and terminal groups, and counts as broken once it's 25% longer or another atom has gone into it. ICOHP (more negative for a stronger covalent bond, and not a bond energy) and the bond order ICOBI come from our DFT code's own, still provisional projection, and compare only between bonds of the same elements. Bader's charges are left out where their basins are in doubt. Löwdin's depend on the projection, and show only trends.", "added_atoms": [{"atoms": "6 Cl, bonded to 1 Ga", "height_over_those_Å": 2.05, "Bader_charge_e": -0.61, "Löwdin_charge_e": -0.25, "Cl–Ga": {"length_Å": 2.154, "ICOHP_eV": -7.1, "ICOBI": 0.89}}], "lowest_and_highest_added_atom_over_the_starting_top_Å": [-0.45, -0.45], "mean_distance_to_the_nearest_like_added_atom_Å": {"Cl": 3.18}, "the_surface's_atoms": [{"atoms": "6 Ga, bonded to 1 Cl of the added atoms", "rise_Å": -0.03, "Bader_charge_e": [1.69, 1.67], "change_of_Löwdin_charge_e": -0.08, "back_bonds_an_atom": {"before": 3.0, "kept": 3.0}, "kept_back_bonds": {"to": "N", "length_Å": [1.954, 1.945], "ICOHP_eV": [-5.46, -5.46], "ICOBI": [0.643, 0.643]}}], "broken_back_bonds_in_the_cell": 0}, "levels_eV": {"about": "The edges are the highest filled and lowest empty levels on the mesh, from the vacuum over the top face. The whole slab's are often states of its untreated back, so the upper half's take only levels with a third or more of their weight above about the starting slab's middle, and can jump by 1 eV or more as a level crosses that share. They are a thin slab's, which may be surface states, and aren't the bulk's ionisation energy or electron affinity.", "edges": {"r²SCAN+rVV10": {"before": {"whole_slab": [-5.07, -2.49], "upper_half": [-5.35, -2.49]}, "after": {"whole_slab": [-7.07, -4.8], "upper_half": [-7.07, -4.8]}}, "HSE06": {"before": {"whole_slab": [-5.7, -2.14], "upper_half": [-5.94, -2.14]}, "after": {"whole_slab": [-7.68, -4.48], "upper_half": [-7.68, -4.48]}}}, "rise_of_the_vacuum_level_over_the_held_atoms'_potential": {"r²SCAN+rVV10": 2.35, "RPBE": 2.28, "rev-vdW-DF2": 2.26, "HSE06": 2.38}}, "other_structures": {"others_that_r²SCAN+rVV10_relaxed_to_within_0.01_to_0.2_eV_a_cell": 0, "some_with_other_sites_or_bonds (which needn't be the next lowest)": [{"r²SCAN+rVV10_energy_above_this_one_eV_a_cell": 1.36, "added_atoms": "6 Cl bonded to 1 Ga. Broken bonds of the surface's own: 2. New ones: 2."}]}, "structure": {"about": "Relaxed in r²SCAN+rVV10, in Cartesian Å, and without its 96 deepest atoms.", "cell": [[10.845, 0.0, 0.0], [-4.937, 9.095, 0.0], [0.0, 0.0, 34.0]], "added": ["Cl 6.08 5.45 15.61", "Cl 0.49 2.42 15.61", "Cl 0.82 8.48 15.61", "Cl -1.97 6.96 15.61", "Cl 8.55 0.90 15.61", "Cl 3.29 3.93 15.61"], "others": ["H 7.13 3.51 14.45", "H 1.55 0.47 14.45", "H 1.87 6.54 14.45", "H -0.92 5.02 14.44", "H 4.66 8.05 14.44", "H 4.34 1.99 14.44", "Ga -2.29 7.55 13.57", "Ga 2.97 4.52 13.57", "Ga 8.23 1.49 13.57", "Ga 0.18 3.00 13.57", "Ga 0.50 9.07 13.57", "Ga 5.76 6.04 13.57", "N 2.04 6.23 13.48", "N 7.30 3.19 13.48", "N 1.72 0.16 13.48", "N -0.75 4.71 13.48", "N 4.51 1.68 13.48", "N 4.83 7.74 13.48", "N 7.45 6.26 12.62", "N 9.92 1.71 12.62", "N -0.61 7.77 12.62", "N 1.86 3.23 12.62", "N 7.12 0.19 12.62", "N 4.66 4.74 12.62", "Ga 8.37 4.56 12.62", "Ga 10.84 0.01 12.62", "Ga 0.32 6.07 12.62", "Ga 2.78 1.53 12.62", "Ga 3.11 7.59 12.62", "Ga 5.58 3.04 12.62"]}, "run_times": ["r²SCAN+rVV10 relaxation of the starting surface in our DFT code, with other functionals' single points (144 atoms): 1,325 s on 16 vCPUs (Intel Xeon).", "r²SCAN+rVV10 relaxations of a gas in our DFT code, with other functionals' single points, 6 runs (2 to 4 atoms): 29 to 291 s each on 8 vCPUs (AMD EPYC).", "r²SCAN+rVV10 relaxations with the treatment undone, in our DFT code (144 atoms): 695 s on 16 vCPUs (AMD EPYC).", "HSE06 single points in our DFT code, from r²SCAN+rVV10's states, 2 runs (132 to 144 atoms): 49 to 63 s each on one H100.", "basin hopping on the learned potentials PET-MAD-XS and PET-MAD-S (1.6), 2 runs (132 atoms): 3,467 to 3,597 s each on 16 vCPUs (AMD EPYC).", "r²SCAN+rVV10 relaxations of a coverage's candidates in our DFT code, with other functionals' single points (132 atoms): 2,314 s on 16 vCPUs (Intel Xeon).", "relaxations with a learned potential, and not DFT, 3 runs (132 atoms): 1 s each on one shared H100.", "r²SCAN+rVV10 relaxations of the surfaces that products leave behind, in our DFT code, with other functionals' single points (128 atoms): 1,150 s on 16 vCPUs (Intel Xeon)."]}